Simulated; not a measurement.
{"formula": "C2H12F6N2O6P2U2", "space_group": "P-1", "property": "surface energy and band edges", "of": {"face": "(0 1 1)", "termination": "HF, with H at 0.34 Å and O at 1.22 Å beneath it as cut"}, "method": {"name": "r²SCAN+rVV10 on a slab", "program": "dft", "known_error": "Magnets with a gap are untested, and on ten faces of other crystals ionisation energies were on average 0.8 eV too low in r²SCAN and 0.4 eV off in HSE06, and up to 1.7 and 1.1 too low."}, "notes": ["The slab was started in the crystal's magnetic order, and no other was tried at the face.", "Its f electrons can settle in other orbitals than the crystal's, which isn't checked directly. In our tests that moved a metal's surface energy by about 0.1 J/m², and made an oxide's far too high.", "The band edges are the crystal's own, and leave out the face's states in the gap.", "Layers, chains or molecules can stay where the learned potential left them, with forces under the limit, so the outer atoms' moves are unsure.", "The moments are sizes, for each element's outermost atoms, however deep those lie. Each is within a sphere whose radius is about 0.4 of its atom's shortest bond, so a change in that bond at the face changes the value by that alone.", "The cut isn't flat, but goes round some atoms.", "The cut breaks 3.0 U–F (2.44 Å) bonds per nm², besides 3.0 H–F (1.95 Å) contacts, for the two new faces together.", "The slab's atoms weren't shaken in DFT, so any distortion that orders the orbitals at the face may have been missed. In our tests with a U on six faces whose ions have a choice of orbitals, shaking lowered two surface energies, by 12 and 23%.", "The slab is bare and stoichiometric. A learned potential (PET-OMat) chose its cut and starting positions, from which r²SCAN+rVV10 relaxed it, with its middle held. A reconstruction may have been missed.", "The remaining notes are on the crystal's structure and ground state.", "A partly filled 5f shell has several states in r²SCAN, and a calculation can end in one that is up to 0.1 eV per atom above the lowest, with another gap and another ranking of the magnetic orders.", "The ground state's moments on uranium are the spins alone, without the orbital moments that spin–orbit coupling brings. The real moments on uranium, and their order, may be quite different, or they may vanish.", "r²SCAN puts the filled 5f levels of uranium too high and the empty ones too low, so the real gap may be much wider than r²SCAN's.", "With spin–orbit coupling a gap in r²SCAN+rVV10 is usually too narrow, so it needn't be nearer the real one than the gap without.", "r²SCAN+rVV10 can choose the wrong magnetic order, or give one to a crystal that really has none."], "caution": "The crystal's structure or ground state is in some doubt; see the notes after the results.", "values": {"surface_energy_J_per_m2": 0.38, "ionisation_energy_eV": 4.62, "electron_affinity_eV": 3.64, "gap_at_face_eV": 0.86, "filled_surface_states_above_valence_top_eV": 0.12, "tensile_surface_stress_averaged_over_directions_N_per_m": -0.1, "outer_atoms_move_out_from_slab_middle_A": {"H": -0.01, "F": -0.17}, "moment_within_spheres_of_topmost_atoms_μB": {"U": 1.59}, "their_moment_within_spheres_in_the_crystal_μB": {"U": 1.65}}, "structure": {"cell": {"a": 6.305, "b": 7.205, "c": 7.768, "alpha": 90.41, "beta": 106.42, "gamma": 110.98}, "sites": [["N", "2i", 0.0955, 0.4336, 0.3087], ["H", "2i", -0.05, 0.2752, 0.4973], ["H", "2i", 0.0135, 0.3168, 0.2067], ["H", "2i", 0.1192, 0.5663, 0.2529], ["H", "2i", 0.2323, 0.6141, 0.6502], ["H", "2i", 0.2639, 0.4394, 0.3755], ["H", "2i", 0.3766, 0.1069, 0.4382], ["U", "2i", 0.4126, 0.2249, 0.8939], ["C", "2i", 0.0522, 0.5921, 0.5683], ["P", "2i", 0.2315, 0.0023, 0.2676], ["O", "2i", 0.0232, 0.0787, 0.7214], ["O", "2i", 0.2634, 0.156, 0.1329], ["O", "2i", 0.3115, 0.8321, 0.2356], ["F", "2i", 0.2805, 0.4904, 0.9556], ["F", "2i", 0.3128, 0.879, 0.8835], ["F", "2i", 0.4185, 0.3893, 0.6597]], "relaxed_in": "r²SCAN+rVV10", "starting_structure": "a measured one from the Crystallography Open Database", "slab": {"atoms": 160, "thickness_A": 23.4, "surface_cell": {"a": 6.3, "b": 10.63, "gamma": 92.1}}}, "ground_state": {"method": "r²SCAN+rVV10", "program": "dft", "energy_above_hull_meV_per_atom": 40, "magnetic_order": "ferromagnetic", "kind_of_order_is_decided_in_this_method": false}, "notes_on_the_results": {"notes": ["A calculation of the band edges in HSE06 failed.", "The values leave out spin–orbit coupling, which takes the crystal's gap from 0.98 to 0.86 eV, and can move both band edges.", "The remaining notes are on the crystal's structure and ground state.", "The magnetic order is undecided, since the lowest states are too close to rank with confidence.", "The gap depends on the order: in r²SCAN+rVV10 and on the same k-points, another state, with opposed spins and no net moment, has a gap that is 0.05 eV wider."]}, "run_times": {"this_property": ["The learned potential PET-OMat, first guess at the structure, which DFT may not use (32 atoms): 14 s on 4 vCPUs (AMD EPYC).", "The learned potential PET-OMat, screening and relaxations of candidate slabs, 4 runs: from 3.8 min (at most 96 atoms, 1 face) to 17 min (at most 96 atoms, 13 faces) on 16 vCPUs, summing to 33 min.", "r²SCAN+rVV10 relaxation in a fixed cell, 5 runs (spin-polarised, cell with vacuum): from 4.2 min (96 atoms, 9 k-points, 9 steps) to 15 min (160 atoms, 9 k-points, 8 steps) on 16 vCPUs (Intel Xeon), summing to 39 min.", "r²SCAN+rVV10 single point, 10 runs (spin-polarised): from 31 s (32 atoms, 108 k-points) to 6.6 min (160 atoms, 16 k-points, cell with vacuum) on 16 vCPUs (Intel Xeon), summing to 27 min.", "r²SCAN+rVV10 single point with band energies, 4 runs (spin-polarised): from 13 s (32 atoms, 24 k-points, bands at 1 k-point) to 7.5 min (160 atoms, 16 k-points, bands at 20 k-points, cell with vacuum) on 16 vCPUs (Intel Xeon), summing to 15 min.", "HSE06 single point, 2 runs (32 atoms, 24 k-points, spin-polarised): 7.3 to 7.4 min each on 16 vCPUs (Intel Xeon).", "PBEsol+U single point, 2 runs (32 atoms, 12 k-points, spin-polarised): 14 to 79 s each on 4 vCPUs (AMD EPYC).", "PBEsol+U search for the lowest filling of the orbitals (32 atoms, 12 k-points, spin-polarised, light settings): 83 s on 4 vCPUs (AMD EPYC).", "HSE06 single point, unfinished, 2 runs (96 atoms, 6 k-points, spin-polarised, cell with vacuum): 7.7 to 8.0 h each on 16 vCPUs (Intel Xeon).", "HSE06 single point, with its SCF unconverged (96 atoms, 6 k-points, spin-polarised, cell with vacuum): 18 min on 16 vCPUs (Intel Xeon).", "Together these used 291 vCPU-hours.", "These runs were for 3 cuts of its faces together."]}}